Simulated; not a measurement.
{"formula": "Hf6RhSe2", "space_group": "P-62m", "property": "relaxed structure and formation energy", "method": {"name": "r²SCAN", "program": "dft", "known_error": "On compounds other than oxides and halides in our tests, it missed measured formation enthalpies by 0.06 eV per atom and volumes by 1.6% on average. Its competing phases and elements may have used any of our builds. Put on one zero, their energies agreed within 0.13 meV per atom in nine of ten, but about one magnetic run in fifty ended in another state."}, "notes": ["A learned potential took the relaxation's first steps, and DFT finished it. No distortion of lower symmetry was looked for, except any that an order of spins or orbitals brings, so the crystal may be unstable against one.", "The values with spin–orbit coupling rest on a further run, with no atom moved. All the others leave it out.", "The hull is built from a list of measured and predicted phases of these elements, in the same method. Most of those were relaxed by a learned potential and then loosely by DFT, which in a few left the potential's cell as it was.", "In our tests the cohesive energies of 22 transition metals missed by 0.4 eV per atom on average, and a compound carries its elements' errors in proportion.", "The states at the Fermi level are averaged over about 0.1 eV.", "A label such as Hf1 counts that element's sites, in the structure's order.", "The formation energy is relative to hcp Hf, fcc Rh and trigonal Se.", "Our list of phases has no other structure of this formula, so none was compared."], "values": {"formation_energy_eV_per_atom": -0.718, "energy_above_hull_meV_per_atom": 116, "cohesive_energy_eV_per_atom": 6.13, "band_gap_eV": 0.0, "states_at_fermi_level_per_eV_per_atom": 0.49, "unenhanced_sommerfeld_coefficient_mJ_per_K2_per_mol_of_atoms": 1.16, "density_g_per_cm3": 12.77, "volume_Å3_per_atom": 19.24, "magnetic_order": "none", "formation_energy_with_spin_orbit_eV_per_atom": -0.718, "band_gap_with_spin_orbit_eV": 0.0, "states_at_fermi_level_with_spin_orbit_per_eV_per_atom": 0.51, "dimensions_of_bonding": 3, "is_polar": false, "nearest_neighbours_Å": {"Hf–Rh": 2.61, "Hf–Se": 2.85}, "neighbours": {"Hf1": "4 Se at 2.88 Å, 8 Hf (2 at 3.07, 4 at 3.23 and 2 at 3.54 Å) and 1 Rh at 3.10 Å", "Hf2": "2 Rh at 2.61 Å, 2 Se at 2.85 Å and 10 Hf at 3.07 to 3.54 Å", "Rh": "9 Hf (6 at 2.61 and 3 at 3.10 Å)", "Se": "9 Hf (3 at 2.85 and 6 at 2.88 Å)"}, "shortest_distances_of_other_pairs_Å": {"Rh–Rh": 3.54}, "lowest_mixture_of_other_formulas": [{"formula": "Hf2Se", "space_group": "P6_3/mmc", "share_of_atoms": 0.667, "formation_energy_eV_per_atom": -0.932, "structure_is_from": "the Materials Project"}, {"formula": "Hf2Rh", "space_group": "Fd-3m", "share_of_atoms": 0.333, "formation_energy_eV_per_atom": -0.639, "structure_is_from": "the Materials Project"}], "energy_above_that_mixture_meV_per_atom": 116}, "structure": {"cell": {"a": 7.518, "c": 3.538}, "sites": [["Hf", "3f", 0.4119, 0, 0], ["Hf", "3g", 0.7452, 0, 0.5], ["Rh", "1a", 0, 0, 0], ["Se", "2d", "1/3", "2/3", 0.5]], "relaxed_in": "r²SCAN", "before_relaxation": {"source": "a guess, made by putting other elements into a structure that a learned potential had relaxed, and scaling its cell", "space_group": "P-62m", "cell": {"a": 7.562, "c": 3.516}, "sites": [["Hf", "3f", 0.4065, 0, 0], ["Hf", "3g", 0.7526, 0, 0.5], ["Rh", "1a", 0, 0, 0], ["Se", "2d", "1/3", "2/3", 0.5]]}}, "notes_on_the_results": {"notes": ["Through its 4 Se, Hf1 shares edges with 8 Hf, and corners with 16 Hf (Hf–Se–Hf 69 to 142°). Through its 2 Se, Hf2 shares edges with 2 Hf, and corners with 12 Hf (Hf–Se–Hf 69 to 142°). That count leaves out Rh.", "No lower state came from starting with parallel spins."]}, "run_times": {"relaxation_and_ground_state": ["The learned potential PET-MAD, first guess at the structure, which DFT may not use (9 atoms): 12 s on 4 vCPUs (AMD EPYC).", "r²SCAN single point, 5 runs (9 atoms): from 25 s (250 k-points, light settings) to 57 s (686 k-points) on 4 vCPUs (Intel Xeon), summing to 3.7 min.", "r²SCAN relaxation (9 atoms, 275 k-points, 5 steps): 59 s on 4 vCPUs (Intel Xeon).", "r²SCAN single point with band energies (9 atoms, 297 k-points, bands at 140 k-points): 12 s on 16 vCPUs (AMD EPYC).", "r²SCAN single point with density of states (9 atoms, 128 k-points, 1,024-point k-mesh for the density of states): 28 s on 4 vCPUs (Intel Xeon).", "r²SCAN+SOC single point with density of states (9 atoms, 128 k-points, 1,024-point k-mesh for the density of states): 25 s on 16 vCPUs (AMD EPYC).", "Together these used 31 vCPU-minutes."]}}